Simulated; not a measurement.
{"formula": "NbFe2Ni", "space_group": "P4/mmm", "property": "optical response and colour of a metal", "method": {"name": "r²SCAN", "program": "dft", "known_error": "In our tests on 21 metals, its reflectance near 633 nm missed the measured one by 4 percentage points in the median, but by 19 to 28 in copper, TiN and AuAl₂, and in an earlier test by 38 in VN."}, "notes": ["The spectrum is that of independent particles, without local fields or spin–orbit coupling. The free electrons' damping isn't calculated, but taken as 0.1 eV. The transitions between bands are smeared by 0.1 eV, and their lifetimes, which would smooth peaks and dips, are left out.", "A reflectance is a flat surface's at normal incidence, and the colour is that of its mirror reflection in daylight. They and ε are means over polarisations. The film is free-standing and has that mean ε, and the sunlight is AM1.5G. The sphere is far smaller than the wavelength, and a value for a range is a mean over photon energy.", "These are the figures of the magnetic order that is given, and can change much with that order. The plasma energy and colour can be far off if the moments are false.", "The lowest plasmon is taken as the first energy at which ε₁ rises through zero with an ε₂ under 2, or under 5 if that zero is sharp. The strongest peak of energy loss can lie far higher. Over 8 eV ε₁ often grazes zero, so the plasmon can be many eV wide, and another zero could have counted. Its energy hasn't been tested against measurement.", "The remaining notes are on the crystal's structure and ground state.", "r²SCAN puts the magnetic metals Cr, Fe and Co too low in energy beside many of their compounds, so one that has been made can seem unstable, most of all where that element is among its competing phases.", "r²SCAN can give a metal moments that are too large, or that the real one lacks, and can choose the wrong order."], "structure": {"cell": {"a": 3.667, "c": 3.733}, "sites": [["Nb", "1a", 0, 0, 0], ["Fe", "2e", 0, 0.5, 0.5], ["Ni", "1c", 0.5, 0.5, 0]], "relaxed_in": "r²SCAN", "starting_structure": "a calculated one from the Alexandria database"}, "values": {"unscreened_plasma_energy_of_free_electrons_eV": 4.3, "least_unscreened_plasma_energy_over_polarisations_eV": 4.22, "polarisation_of_plasmon_and_onset": "none, as they are those of the mean ε", "lowest_plasmon_eV": 15.61, "interband_onset_eV": null, "reflectance_percent": {"450 nm": 60, "550 nm": 63, "633 nm": 60, "650 nm": 59}, "permittivity_at_633_nm": {"ε1": 15, "ε2": 39}, "interband_ε2": {"0.5 eV": 35, "0.75 eV": 32, "1 eV": 29, "1.25 eV": 25, "1.5 eV": 33, "2 eV": 41, "3 eV": 29, "5 eV": 9.6}, "colour_CIELAB": {"L*": 83, "a*": -1, "b*": 2, "C*": 2}, "sunlight_absorbed_by_an_opaque_piece_percent": 40, "daylight_through_a_10_nm_film_percent": 10, "width_of_hyperbolic_range_eV": 0.0, "absorption_of_a_small_sphere_in_water_um2_per_um3": {"400 to 700 nm": 7.7, "700 to 1350 nm": 3.1}, "mean_interband_ε2_from_800_to_2500_nm": 30}, "ground_state": {"method": "r²SCAN", "program": "dft", "energy_above_hull_meV_per_atom": 133, "magnetic_order": "ferrimagnetic"}, "notes_on_the_results": {"notes": ["The free electrons' plasma energy is 4.30 eV (4.2 across c and 4.4 along c). The mean ε₁ first rises through zero at 0.73 eV, but with an ε₂ of 37 that is too damped to count as a plasmon. The lowest zero that is sharp, or has little loss, is the plasmon at 15.61 eV.", "Up to 8 eV, the mean ε₂ of the transitions between bands has a local peak of 43 at 2.1 eV. It is already over 1 at 0.3 eV, the lowest energy that is looked at, so no onset is given. A clear window, in which it stays under 1 just above the plasmon, is looked for only where the plasmon lies under 5 eV.", "The absorption of a small sphere of it in water has no strong, clear peak between 0.5 and 5 eV, but rises to 47 μm² per μm³ by 5 eV. The sphere's plasmon needs ε₁ near −3.5 and a small ε₂.", "From 2.46 eV to 2.94 eV, ε₁ is negative for one polarisation and positive for another. But to count as hyperbolic it has to be larger in size than ε₂ in both, and no such range is 0.05 eV wide. Within that stretch it comes nearest at 2.81 eV, where ε is −3.4 + 29i across c and 3.6 + 31i along c."]}, "run_times": {"this_property": ["r²SCAN single point with independent-particle optics (4 atoms, 4,056 k-points, 2,028-point k-mesh for the optics, 70 bands, k·p interpolation between the k-points, spin-polarised): 4.0 min on 4 vCPUs (Intel Xeon)."]}}